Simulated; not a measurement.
{"formula": "C7H17NaO10", "space_group": "P2_1", "property": "spin–orbit splittings at the band edges", "method": {"name": "r²SCAN with spin–orbit coupling", "program": "dft", "known_error": "In our tests on 11 semiconductors with no atom heavier than tellurium, r²SCAN's split-off energies were typically 5% under the measured ones (in Carrier and Wei, arXiv:cond-mat/0403409), while its gaps are usually too narrow, and its spin splittings have had only one test against measurement (Sakano et al., arXiv:1205.3005)."}, "notes": ["The bands, and so the gap, were made self-consistent with spin–orbit coupling, with no atom moved.", "Coordinates of k are in the reciprocal axes of the conventional cell.", "The remaining notes are on the crystal's structure and ground state.", "The gap in r²SCAN+rVV10 is typically 20 to 30% too narrow, by our tests."], "structure": {"cell": {"a": 6.05, "b": 9.078, "c": 10.442, "beta": 102.52}, "sites": [["Na", "2a", 0.0054, -0.0004, 0.3027], ["H", "2a", -0.0027, 0.8662, 0.7686], ["H", "2a", 0.0356, 0.1528, 0.0923], ["H", "2a", 0.0231, 0.1801, 0.7868], ["H", "2a", 0.0957, 0.3184, 0.4662], ["H", "2a", 0.1996, 0.4725, 0.1224], ["H", "2a", 0.2379, 0.2202, 0.7343], ["H", "2a", 0.2307, 0.7208, 0.5411], ["H", "2a", 0.2377, 0.0411, 0.9372], ["H", "2a", 0.2476, 0.3079, 0.9417], ["H", "2a", 0.3074, 0.5587, 0.2499], ["H", "2a", 0.3624, 0.9246, 0.7765], ["H", "2a", 0.3873, 0.9513, 0.0796], ["H", "2a", 0.3863, 0.2216, 0.271], ["H", "2a", 0.432, 0.7999, 0.3734], ["H", "2a", 0.4169, 0.6766, 0.9709], ["H", "2a", 0.4735, 0.5064, 0.6859], ["H", "2a", 0.4251, 0.3939, 0.424], ["C", "2a", 0.2314, 0.8325, 0.5817], ["C", "2a", 0.2912, 0.0501, 0.0439], ["C", "2a", 0.2936, 0.8198, 0.733], ["C", "2a", 0.3644, 0.0863, 0.5463], ["C", "2a", 0.4025, 0.923, 0.526], ["C", "2a", 0.4399, 0.1861, 0.0781], ["C", "2a", 0.4693, 0.6988, 0.7736], ["O", "2a", 0.0154, 0.8977, 0.5353], ["O", "2a", 0.0988, 0.0541, 0.1017], ["O", "2a", 0.0985, 0.7807, 0.7803], ["O", "2a", 0.1242, 0.2618, 0.7775], ["O", "2a", 0.1615, 0.5254, 0.1962], ["O", "2a", 0.2465, 0.1578, 0.455], ["O", "2a", 0.3116, 0.3164, 0.0365], ["O", "2a", 0.3665, 0.5634, 0.725], ["O", "2a", 0.3696, 0.8977, 0.3884], ["O", "2a", 0.4558, 0.1396, 0.6586]], "relaxed_in": "r²SCAN+rVV10", "starting_structure": "a measured one from the Crystallography Open Database"}, "values": {"r²SCAN_gap_without_the_coupling_eV": 5.21, "r²SCAN_gap_with_the_coupling_eV": 5.21, "valence_top_at": "zone-boundary point k = (0, 0, 0.5)", "conduction_bottom_at": "near k = (0.13, 0, 0.12)", "valence_spin_splitting_meV": 0, "valence_spin_splitting_coefficient_α_eV_Å": "under 0.05", "conduction_spin_splitting_meV": 0}, "ground_state": {"method": "r²SCAN+rVV10", "program": "dft", "energy_above_hull_meV_per_atom": 147, "magnetic_order": "none"}, "notes_on_the_results": {"notes": ["Without the coupling, neither edge is a threefold level that lies clear of the other bands, so no split-off energy is given.", "Spins at the valence edge: the band's two branches lie within 1 meV of each other. Near the zone-boundary point k = (0, 0, 0.5) they have no splitting that is linear in k, or one with a coefficient under 0.05 eV Å.", "Spins at the conduction edge: the band's two branches lie within 1 meV of each other. The edge lies 0.168 Å⁻¹ from Γ, where time reversal makes them meet, and 2.4 meV lower than the band there. That is more than the splitting, so the edge has been moved by something else, and no linear coefficient describes it.", "The remaining notes are on the crystal's structure and ground state.", "Its volume ends 6% smaller than in the measured structure from which it began. The calculation leaves out thermal and zero-point expansion."]}, "run_times": {"this_property": ["r²SCAN single point, 2 runs (70 atoms): 11 s (20 k-points) and 30 s (72 k-points) on 16 vCPUs (AMD EPYC).", "r²SCAN single point with band energies, 2 runs (70 atoms, 20 k-points): 23 s (bands at 22 k-points) and 36 s (bands at 57 k-points) on 16 vCPUs (AMD EPYC).", "r²SCAN+SOC single point with band energies (70 atoms, 20 k-points, with a search for the band edges over many further k-points): 3.4 min on 16 vCPUs (AMD EPYC).", "Together these used 82 vCPU-minutes."]}}